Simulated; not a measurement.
{"formula": "PbTi2O6", "space_group": "C2/m", "property": "shifts of the vibrations at Γ with pressure", "method": {"name": "harmonic modes at Γ, from force constants by perturbation theory in r²SCAN, in cells with 2% less and more volume, with the shape and atoms relaxed", "program": "The DFT code, with our own scripts for the modes and their slopes", "known_error": "In our tests on 14 insulators without moments, half of 62 measured slopes, all under 10 cm⁻¹ per GPa, were met within 0.4, and nine in ten within 1.1."}, "notes": ["A Grüneisen parameter is −d ln ν/d ln V, and a slope is that times the frequency over the bulk modulus, both at zero pressure and 0 K.", "In our tests, two codes' Grüneisen parameters differed by up to 0.15 for lines above 170 cm⁻¹, and mostly by up to 0.4 for those from 90 to 150, and none under 90 was compared. For a line near 90 cm⁻¹ that pressure softens fast, they were −5.9 and −4.4.", "Polar modes are taken at their transverse frequencies.", "The cell's angles change too, so the axes' changes needn't add up to the volume's.", "The vibrations are calculated without spin–orbit coupling, which can shift them with such heavy atoms.", "The remaining notes are on the crystal's structure and ground state.", "The gap in r²SCAN is typically 20 to 30% too narrow, by our tests."], "structure": {"cell": {"a": 9.827, "b": 3.657, "c": 6.711, "beta": 115.84}, "sites": [["Pb", "2a", 0, 0, 0], ["Ti", "4i", 0.177, 0, 0.6155], ["O", "4i", 0.0156, 0, 0.6932], ["O", "4i", 0.2899, 0, 0.4145], ["O", "4i", 0.3484, 0, 0.8946]], "relaxed_in": "r²SCAN", "starting_structure": "a calculated one, made by putting other elements into a structure from the Materials Project or the Crystallography Open Database and relaxing it with the learned potential PET-OMat"}, "values": {"highest_mode_slope_cm-1_per_GPa": 6.3, "highest_mode_gruneisen_parameter": 1.38, "least_gruneisen_parameter_of_modes_from_50_cm-1": -1.13, "modes": [{"frequency_cm-1": 103, "symmetry": "Au", "allowed_in": "infrared", "gruneisen_parameter": 0.9, "slope_cm-1_per_GPa": 0.6, "kinetic_energy_and_motion": "Pb 45%, Ti 38%, O 18%"}, {"frequency_cm-1": 119, "symmetry": "Bu", "allowed_in": "infrared", "gruneisen_parameter": -0.3, "slope_cm-1_per_GPa": -0.2, "kinetic_energy_and_motion": "O 50%, Pb 39%"}, {"frequency_cm-1": 192, "symmetry": "Bg", "allowed_in": "Raman", "gruneisen_parameter": 1.63, "slope_cm-1_per_GPa": 2.0, "kinetic_energy_and_motion": "Ti 93%"}, {"frequency_cm-1": 202, "symmetry": "Ag", "allowed_in": "Raman", "gruneisen_parameter": 0.18, "slope_cm-1_per_GPa": 0.2, "kinetic_energy_and_motion": "O 59%, Ti 41%"}, {"frequency_cm-1": 207, "symmetry": "Bu", "allowed_in": "infrared", "gruneisen_parameter": 1.92, "slope_cm-1_per_GPa": 2.5, "kinetic_energy_and_motion": "O 43%, Pb 39%, Ti 18%"}, {"frequency_cm-1": 224, "symmetry": "Ag", "allowed_in": "Raman", "gruneisen_parameter": 0.43, "slope_cm-1_per_GPa": 0.6, "kinetic_energy_and_motion": "O 74%, Ti 26%"}, {"frequency_cm-1": 226, "symmetry": "Bg", "allowed_in": "Raman", "gruneisen_parameter": -1.13, "slope_cm-1_per_GPa": -1.6, "kinetic_energy_and_motion": "O 99%"}, {"frequency_cm-1": 251, "symmetry": "Bu", "allowed_in": "infrared", "gruneisen_parameter": 0.73, "slope_cm-1_per_GPa": 1.2, "kinetic_energy_and_motion": "O 83%, Ti 15%"}, {"frequency_cm-1": 253, "symmetry": "Au", "allowed_in": "infrared", "gruneisen_parameter": -0.62, "slope_cm-1_per_GPa": -1.0, "kinetic_energy_and_motion": "O 75%, Ti 25%"}, {"frequency_cm-1": 293, "symmetry": "Ag", "allowed_in": "Raman", "gruneisen_parameter": 2.51, "slope_cm-1_per_GPa": 4.7, "kinetic_energy_and_motion": "O 63%, Ti 37%"}, {"frequency_cm-1": 302, "symmetry": "Bu", "allowed_in": "infrared", "gruneisen_parameter": 2.15, "slope_cm-1_per_GPa": 4.1, "kinetic_energy_and_motion": "Ti 49%, O 42%; stretches Ti–O"}, {"frequency_cm-1": 324, "symmetry": "Bg", "allowed_in": "Raman", "gruneisen_parameter": 1.67, "slope_cm-1_per_GPa": 3.4, "kinetic_energy_and_motion": "O 97%"}, {"frequency_cm-1": 340, "symmetry": "Ag", "allowed_in": "Raman", "gruneisen_parameter": 1.17, "slope_cm-1_per_GPa": 2.5, "kinetic_energy_and_motion": "Ti 59%, O 41%"}, {"frequency_cm-1": 358, "symmetry": "Au", "allowed_in": "infrared", "gruneisen_parameter": 1.63, "slope_cm-1_per_GPa": 3.7, "kinetic_energy_and_motion": "O 93%"}, {"frequency_cm-1": 399, "symmetry": "Bu", "allowed_in": "infrared", "gruneisen_parameter": 1.25, "slope_cm-1_per_GPa": 3.1, "kinetic_energy_and_motion": "O 50%, Ti 44%; stretches Ti–O"}, {"frequency_cm-1": 417, "symmetry": "Bu", "allowed_in": "infrared", "gruneisen_parameter": 1.76, "slope_cm-1_per_GPa": 4.6, "kinetic_energy_and_motion": "O 94%; stretches Ti–O"}, {"frequency_cm-1": 463, "symmetry": "Ag", "allowed_in": "Raman", "gruneisen_parameter": 1.63, "slope_cm-1_per_GPa": 4.8, "kinetic_energy_and_motion": "O 88%; stretches Ti–O"}, {"frequency_cm-1": 492, "symmetry": "Ag", "allowed_in": "Raman", "gruneisen_parameter": 0.62, "slope_cm-1_per_GPa": 1.9, "kinetic_energy_and_motion": "O 88%"}, {"frequency_cm-1": 525, "symmetry": "Au", "allowed_in": "infrared", "gruneisen_parameter": 2.29, "slope_cm-1_per_GPa": 7.6, "kinetic_energy_and_motion": "O 90%; stretches Ti–O"}, {"frequency_cm-1": 553, "symmetry": "Bu", "allowed_in": "infrared", "gruneisen_parameter": 1.78, "slope_cm-1_per_GPa": 6.2, "kinetic_energy_and_motion": "O 92%; stretches Ti–O"}, {"frequency_cm-1": 564, "symmetry": "Ag", "allowed_in": "Raman", "gruneisen_parameter": 1.51, "slope_cm-1_per_GPa": 5.4, "kinetic_energy_and_motion": "O 93%; stretches Ti–O"}, {"frequency_cm-1": 642, "symmetry": "Bu", "allowed_in": "infrared", "gruneisen_parameter": 1.28, "slope_cm-1_per_GPa": 5.2, "kinetic_energy_and_motion": "O 97%; stretches Ti–O"}, {"frequency_cm-1": 679, "symmetry": "Bg", "allowed_in": "Raman", "gruneisen_parameter": 1.46, "slope_cm-1_per_GPa": 6.3, "kinetic_energy_and_motion": "O 98%; stretches Ti–O"}, {"frequency_cm-1": 722, "symmetry": "Ag", "allowed_in": "Raman", "gruneisen_parameter": 1.38, "slope_cm-1_per_GPa": 6.3, "kinetic_energy_and_motion": "O 94%; stretches Ti–O"}], "bulk_modulus_GPa": 158, "percent_change_of_axes_for_1_percent_of_volume": {"a": 0.36, "b": 0.23, "c": 0.41}}, "ground_state": {"method": "r²SCAN", "program": "dft", "energy_above_hull_meV_per_atom": 17, "magnetic_order": "none"}, "notes_on_the_results": {"notes": ["A separate calculation of its harmonic spectrum, by frozen waves, found no imaginary mode at its own wavevectors."]}, "run_times": {"this_property": ["r²SCAN relaxation in a fixed cell, 7 runs (9 atoms, 400 k-points): from 6 s (2 steps) to 12 s (5 steps) on 16 vCPUs (AMD EPYC), summing to 72 s.", "r²SCAN DFPT Γ-point phonons with their ground state, 3 runs (9 atoms, 144 k-points): 19 to 30 s each on 16 vCPUs (Intel Xeon), summing to 77 s.", "Together these used 40 vCPU-minutes."]}}